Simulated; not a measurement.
{"formula": "Ca5Cu2Rh2O12", "space_group": "P1", "property": "relaxed structure and formation energy", "method": {"name": "r²SCAN+U (U = 3 eV on Cu)", "program": "dft", "known_error": "On oxides, oxysalts and halides of mono- and divalent Cu in our tests, each left out of the fit of its elements' energies, it missed measured formation enthalpies by 0.02 eV per atom on average. Its competing phases and elements may have used any of our builds. Put on one zero, their energies agreed within 0.13 meV per atom in nine of ten, but about one magnetic run in fifty ended in another state."}, "notes": ["A learned potential took the relaxation's first steps, and DFT finished it. No distortion of lower symmetry was looked for, except any that an order of spins or orbitals brings, so the crystal may be unstable against one.", "The hull is built from a list of measured and predicted phases of these elements, in the same method. Most of those were relaxed by a learned potential and then loosely by DFT, which in a few left the potential's cell as it was.", "The energies of the metals with a U, and of O₂, F₂ and Cl₂, each have a shift that is fitted to measured formation enthalpies.", "A label such as Ca1 counts that element's sites, in the structure's order.", "The formation energy is relative to fcc Ca, Cu's fitted energy, fcc Rh and O₂'s fitted energy.", "Our list of phases has no other structure of this formula, so none was compared.", "The calculation leaves out spin–orbit coupling, which is strong on Rh, and can change or remove the moments, and with them the order and any gap.", "r²SCAN+U can choose the wrong magnetic order, or give one to a crystal that really has none.", "Where Cu is beyond divalent, the gap and the moments can be false: r²SCAN with a U gave both to LaCuO₃, whose films are paramagnetic metals (Wang et al., arXiv:2504.07369, 2025)."], "caution": "Some of these results are doubtful; see the notes after them.", "values": {"formation_energy_eV_per_atom": -2.004, "energy_above_hull_meV_per_atom": 82, "band_gap_eV": 0.37, "gap_is_direct": false, "least_direct_gap_eV": 0.47, "density_g_per_cm3": 4.55, "volume_Å3_per_atom": 12.6, "magnetic_order": "ferrimagnetic", "kind_of_order_is_decided_in_this_method": true, "net_moment_μB_per_formula_unit": 0.0, "dimensions_of_bonding": 3, "is_polar": true, "nearest_neighbours_Å": {"Rh–O": 1.87, "Cu–O": 1.94, "Ca–O": 2.29}, "neighbours": {"Ca1, Ca2 and Ca5": "8 O at 2.29 to 2.75 Å", "Ca3": "8 O at 2.36 to 2.65 Å", "Ca4": "8 O at 2.31 to 2.63 Å", "Cu1": "4 O (1 at 1.95, 1 at 1.96 and 2 at 1.97 Å) [CuO₄ square, angles 82 to 94°]", "Cu2": "5 O (4 at 1.94 to 2.04 and 1 at 2.70 Å) [1 more O at 2.85 Å]", "Rh1 and Rh2": "6 O at 1.87 to 2.00 Å [RhO₆ octahedron, angles 81 to 103°]", "O1, O3, O4, O6 and O7": "1 Cu at 1.95 to 1.97 Å, 1 Rh at 1.95 to 2.00 Å (Cu–O–Rh 87 to 93°) and 3 Ca at 2.30 to 2.71 Å", "O2": "1 Rh at 1.87 Å, 3 Ca (1 at 2.33, 1 at 2.50 and 1 at 2.53 Å) and 1 Cu at 2.70 Å", "O5 and O11": "1 Rh at 1.95 to 1.96 Å and 4 Ca at 2.36 to 2.63 Å", "O8": "1 Rh at 1.89 Å and 3 Ca (1 at 2.35, 1 at 2.41 and 1 at 2.42 Å)", "O9": "1 Cu at 1.94 Å, 1 Rh at 1.97 Å (Cu–O–Rh 93°) and 3 Ca (1 at 2.31, 1 at 2.61 and 1 at 2.65 Å)", "O10 and O12": "1 Cu at 1.97 to 2.04 Å, 1 Rh at 1.98 to 2.00 Å (Cu–O–Rh 87 to 90°) and 4 Ca at 2.29 to 2.75 Å"}, "shortest_distances_of_other_pairs_Å": {"Cu–Rh": 2.73, "Ca–Cu": 2.94, "Ca–Rh": 3.01, "Ca–Ca": 3.38}, "lowest_mixture_of_other_formulas": [{"formula": "Ca5Rh3O12", "space_group": "P-62m", "share_of_atoms": 0.635, "formation_energy_eV_per_atom": -2.201, "structure_is_from": "our own calculations"}, {"formula": "Ca2CuO3", "space_group": "Immm", "share_of_atoms": 0.152, "formation_energy_eV_per_atom": -2.476, "structure_is_from": "the Materials Project"}, {"formula": "CaCu2O4", "space_group": "I4_1/a", "share_of_atoms": 0.111, "formation_energy_eV_per_atom": -1.479, "structure_is_from": "the Materials Project"}, {"formula": "CaCu3O4", "space_group": "Pm-3n", "share_of_atoms": 0.102, "formation_energy_eV_per_atom": -1.446, "structure_is_from": "the Materials Project"}], "energy_above_that_mixture_meV_per_atom": 82}, "structure": {"cell": {"a": 6.462, "b": 6.407, "c": 6.4, "alpha": 92.33, "beta": 91.01, "gamma": 91.82}, "sites": [["Ca", "1a", 0, 0, 0], ["Ca", "1a", 0.1144, 0.8702, 0.4982], ["Ca", "1a", 0.4845, 0.2106, 0.784], ["Ca", "1a", 0.616, 0.7055, 0.6441], ["Ca", "1a", 0.8544, 0.489, 0.1319], ["Cu", "1a", 0.4757, 0.7643, 0.2119], ["Cu", "1a", 1.0017, 0.4121, 0.5636], ["Rh", "1a", 0.2346, 0.6011, 0.8873], ["Rh", "1a", 0.727, 0.0977, 0.3839], ["O", "1a", 0.0187, 0.1893, 0.3494], ["O", "1a", 0.1552, 0.3265, 0.9445], ["O", "1a", 0.1771, 0.7189, 0.174], ["O", "1a", 0.2892, 0.5079, 0.6005], ["O", "1a", 0.301, 0.8897, 0.8184], ["O", "1a", 0.4487, 0.9796, 0.4344], ["O", "1a", 0.528, 0.5685, 0.9742], ["O", "1a", 0.6816, 0.1612, 0.1011], ["O", "1a", 0.709, 0.3885, 0.4935], ["O", "1a", 0.7704, 0.7996, 0.2939], ["O", "1a", 0.8014, 0.029, 0.67], ["O", "1a", 0.9489, 0.6418, 0.7835]], "relaxed_in": "r²SCAN+U (U = 3 eV on Cu)", "before_relaxation": {"source": "a calculated one from the Materials Project", "space_group": "P1", "cell": {"a": 6.407, "b": 6.534, "c": 6.571, "alpha": 91.9, "beta": 90.53, "gamma": 90.99}, "sites": [["Ca", "1a", 0, 0, 0], ["Ca", "1a", 0.1107, 0.867, 0.5096], ["Ca", "1a", 0.4868, 0.1999, 0.8167], ["Ca", "1a", 0.6074, 0.7053, 0.6589], ["Ca", "1a", 0.8639, 0.4753, 0.1435], ["Cu", "1a", 0.4867, 0.7681, 0.213], ["Cu", "1a", 0.9965, 0.4058, 0.5832], ["Rh", "1a", 0.2355, 0.5955, 0.899], ["Rh", "1a", 0.7308, 0.0934, 0.3961], ["O", "1a", 0.0264, 0.2028, 0.3763], ["O", "1a", 0.1588, 0.3152, 0.9667], ["O", "1a", 0.1931, 0.7263, 0.1843], ["O", "1a", 0.2829, 0.4875, 0.6143], ["O", "1a", 0.3019, 0.8868, 0.8132], ["O", "1a", 0.4498, 0.9561, 0.428], ["O", "1a", 0.5371, 0.5778, 0.9955], ["O", "1a", 0.6915, 0.1667, 0.1069], ["O", "1a", 0.7101, 0.3846, 0.5158], ["O", "1a", 0.7772, 0.7981, 0.2866], ["O", "1a", 0.7994, 0.0133, 0.685], ["O", "1a", 0.9454, 0.6211, 0.7791]]}}, "notes_on_the_results": {"notes": ["Through its 8 O, each Ca shares faces with 2 to 4 Ca and 2 Rh, edges with 2 to 4 Ca and 0 to 3 Cu, and corners with 2 to 4 Ca, 1 to 5 Cu and 2 Rh. Through its 4 O, Cu1 shares edges with 3 Ca and 2 Rh, and corners with 7 Ca. Through its 5 O, Cu2 shares a face with 1 Rh, edges with 5 Ca and 1 Rh, and corners with 6 Ca. Through its 6 O, Rh1 shares faces with 5 Ca and 1 Cu, an edge with 1 Cu, and corners with 5 Ca. Through its 6 O, Rh2 shares faces with 5 Ca, edges with 2 Cu, and corners with 5 Ca.", "Its opposed Cu and Rh moments are equal, as in an antiferromagnet, and it counts as ferrimagnetic only because no symmetry relates their sites.", "Occupations of the d shells' natural orbitals, out of 1 for each spin, with U = 3 eV on Cu: Cu1, majority 1.00 × 2, 0.99, 0.98 × 2 and minority 1.00 × 2, 0.99, 0.98, 0.39; Cu2, majority 1.00 × 2, 0.99, 0.98 × 2 and minority 1.00 × 2, 0.99, 0.98, 0.41.", "The electrons with a U may settle in several states, and this is the lowest that a search found in this cell.", "The band gap is indirect, from the zone-boundary point k = (0, 0.5, −0.5) to a point near k = (0.29, 0.06, −0.07). Both edges of the gap belong to the spin of the negative moments. The least direct gap within one spin lies at a point near k = (0.14, 0.13, −0.19). Here k is in the reciprocal axes of the conventional cell.", "The crystal has moments on Rh, which has no U, and in our tests on such compounds the gap in r²SCAN+U was typically a third of HSE06's."]}, "run_times": {"relaxation_and_ground_state": ["The learned potential PET-MAD, first guess at the structure, which DFT may not use (21 atoms): 16 s on 4 vCPUs (AMD EPYC).", "r²SCAN+U single point, 47 runs: from 12 s (21 atoms, 3×3×3 k-mesh, spin-polarised, light settings) to 2.2 min (42 atoms, 72 k-points, spin-polarised) on 16 vCPUs (AMD EPYC), summing to 36 min.", "r²SCAN+U search for the lowest filling of the orbitals, 2 runs (21 atoms, 12 k-points, spin-polarised, light settings): 37 s to 2.3 min each on 4 vCPUs (AMD EPYC).", "r²SCAN+U relaxation, 3 runs (spin-polarised): from 62 s (21 atoms, 90 k-points, 5 steps) to 3.5 min (21 atoms, 144 k-points, 13 steps) on 16 vCPUs (AMD EPYC), summing to 6.6 min.", "r²SCAN+U single point, 3 runs (spin-polarised, light settings): from 58 s (21 atoms, 90 k-points) to 83 s (42 atoms, 48 k-points) on 16 vCPUs (AMD EPYC), summing to 3.5 min.", "r²SCAN+U single point with band energies, 3 runs (21 atoms, 144 k-points, spin-polarised): from 50 s (bands at 15 k-points) to 2.0 min (bands at 222 k-points) on 16 vCPUs (AMD EPYC), summing to 3.8 min.", "Together these used 13 vCPU-hours."]}}